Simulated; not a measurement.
{"formula": "LaMgZn11", "space_group": "C2/m", "property": "optical response and colour of a metal", "method": {"name": "r²SCAN", "program": "dft", "known_error": "In our tests on 21 metals, its reflectance near 633 nm missed the measured one by 4 percentage points in the median, but by 19 to 28 in copper, TiN and AuAl₂, and in an earlier test by 38 in VN."}, "notes": ["The spectrum is that of independent particles, without local fields or spin–orbit coupling. The free electrons' damping isn't calculated, but taken as 0.1 eV. The transitions between bands are smeared by 0.1 eV, and their lifetimes, which would smooth peaks and dips, are left out.", "A reflectance is a flat surface's at normal incidence, and the colour is that of its mirror reflection in daylight. They and ε are means over polarisations. The film is free-standing and has that mean ε, and the sunlight is AM1.5G. The sphere is far smaller than the wavelength, and a value for a range is a mean over photon energy.", "r²SCAN misplaces the f levels of La, so the transitions from or to them are unreliable.", "The lowest plasmon is taken as the first energy at which ε₁ rises through zero with an ε₂ under 2, or under 5 if that zero is sharp. The strongest peak of energy loss can lie far higher. Over 8 eV ε₁ often grazes zero, so the plasmon can be many eV wide, and another zero could have counted. Its energy hasn't been tested against measurement."], "structure": {"cell": {"a": 5.274, "b": 12.651, "c": 6.858, "beta": 112.23}, "sites": [["La", "2a", 0, 0, 0], ["Mg", "2c", 0, 0, 0.5], ["Zn", "2d", 0, 0.5, 0.5], ["Zn", "4e", 0.25, 0.25, 0], ["Zn", "8j", 0.1044, 0.3851, 0.2217], ["Zn", "8j", 0.1847, 0.1804, 0.3541]], "relaxed_in": "r²SCAN", "starting_structure": "a calculated one from the Alexandria database"}, "values": {"unscreened_plasma_energy_of_free_electrons_eV": 5.22, "least_unscreened_plasma_energy_over_polarisations_eV": 4.56, "polarisation_of_plasmon_and_onset": "in the direction in which the crystal conducts best", "lowest_plasmon_eV": 12.16, "interband_onset_eV": null, "reflectance_percent": {"450 nm": 72, "550 nm": 75, "633 nm": 73, "650 nm": 73}, "permittivity_at_633_nm": {"ε1": -19, "ε2": 40}, "interband_ε2": {"0.5 eV": 71, "0.75 eV": 58, "1 eV": 49, "1.25 eV": 47, "1.5 eV": 50, "2 eV": 38, "3 eV": 13, "5 eV": 4.6}, "plasmonic_quality_−ε1/ε2_at_633_nm": 0.48, "colour_CIELAB": {"L*": 89, "a*": -2, "b*": 2, "C*": 2}, "sunlight_absorbed_by_an_opaque_piece_percent": 28, "daylight_through_a_10_nm_film_percent": 12, "width_of_hyperbolic_range_eV": 0.0, "absorption_of_a_small_sphere_in_water_um2_per_um3": {"400 to 700 nm": 9.4, "700 to 1350 nm": 2.9}, "mean_interband_ε2_from_800_to_2500_nm": 53}, "ground_state": {"method": "r²SCAN", "program": "dft", "energy_above_hull_meV_per_atom": 69, "magnetic_order": "none"}, "notes_on_the_results": {"notes": ["The free electrons' plasma energy is 5.22 eV (6.3 along a, 4.6 along b and 4.6 perpendicular to the ab plane). The plasmon is given for light polarised in the direction in which the crystal conducts best. With the transitions between bands, the lowest plasmon lies at 12.16 eV, where that polarisation's ε₁ rises through zero and ε₂, with the free electrons' part, is 0.61.", "For light polarised in the direction in which the crystal conducts best, the ε₂ of the transitions between bands is already over 1 at 0.3 eV, the lowest energy that is looked at, so no onset is given. A clear window, in which it stays under 1 just above the plasmon, is looked for only where the plasmon lies under 5 eV.", "The absorption of a small sphere of it in water has no strong, clear peak between 0.5 and 5 eV, but rises to 72 μm² per μm³ by 5 eV. The sphere's plasmon needs ε₁ near −3.5 and a small ε₂.", "From 0.76 eV to 1.45 eV, ε₁ is negative for one polarisation and positive for another. But to count as hyperbolic it has to be larger in size than ε₂ in both, and no such range is 0.05 eV wide. Within that stretch it comes nearest at 1.24 eV, where ε is −13 + 34i at 3° from a and 9.5 + 54i nearly perpendicular to the ab plane."]}, "run_times": {"this_property": ["r²SCAN single point with independent-particle optics (13 atoms, 375 k-points, 155 bands, k·p interpolation between the k-points): 75 s on 16 vCPUs (AMD EPYC)."]}}